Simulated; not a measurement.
{"formula": "Cu5AuGe", "space_group": "Cmmm", "property": "band gap", "method": {"name": "HSE06, without phonons or spin–orbit coupling", "program": "dft", "known_error": "In our tests HSE06 closed several narrow gaps, of up to 0.3 eV, and an optical one of 0.75 eV. A zero can also be false where the real crystal has a lower symmetry."}, "structure": {"cell": {"a": 5.046, "b": 7.401, "c": 5.238}, "sites": [["Cu", "2a", 0, 0, 0], ["Cu", "8m", 0.25, 0.25, 0.2451], ["Au", "2d", 0, 0, 0.5], ["Ge", "2b", 0.5, 0, 0]], "relaxed_in": "r²SCAN", "starting_structure": "a calculated one from the Alexandria database"}, "values": {"band_gap_eV": 0.0, "band_gap_with_spin_orbit_eV": null}, "ground_state": {"method": "r²SCAN", "program": "dft", "energy_above_hull_meV_per_atom": 103, "band_gap_eV": 0.0, "band_gap_with_spin_orbit_eV": 0.0, "magnetic_order": "none"}, "notes_on_the_results": {"notes": ["HSE06 with spin–orbit coupling wasn't run, since so plain a metal would have no gap with it either."]}, "run_times": {"this_property": ["HSE06 single point with band energies (7 atoms, 180 k-points, bands at 9 k-points): 22 s on 16 vCPUs (Intel Xeon)."]}}